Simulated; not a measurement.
{"step": "Ir(MeCp)(cod)* → Ir(cyclo[C(CH2)CHCHCHCH])(cod)* + H*", "covered_by": "(MeCp)*, 1 in the cell, or 0.6 a nm²", "abbreviations": {"MeCp": "methylcyclopentadienyl, C6H7", "cod": "1,5-cyclooctadiene, C8H12"}, "face": "Ir(111)", "about": "Part of a network of reactions for the thermal atomic layer deposition of Ir on itself. The slab was cut from the crystal at rev-vdW-DF2's lattice (a = 3.859 Å), and is 11.1 Å thick, with its lowest 67% of atoms held. In rev-vdW-DF2's tests of this slab with Cl, CO and an adatom, a finer k-mesh than the energies' moved an energy of adsorption by up to 0.02 eV (1.0%), a wider cell (where the site was the same) by 0.05 eV (2.3%), and more held layers by 0.06 eV (2.9%), where the percentages are of those energies' mean size.", "method": "Plane-wave PAW DFT in our DFT code. rev-vdW-DF2 made the structures and vibrations, from starts that learned potentials proposed, and r²SCAN+rVV10, optB88-vdW and RPBE are single points on those structures. optB88-vdW is close kin to rev-vdW-DF2, so their agreement shows little. RPBE has no dispersion, so it binds large fragments too weakly, to the slab and to each other. A star marks what is adsorbed. Energies are electronic, with no zero-point energy unless they say so. PET-MAD ran with D3 dispersion. The slab is Ir150, with its lowest 100 atoms held, in a cell of 1.61 nm² by 32.5 Å, with a dipole correction. Its k-mesh is 2×2 shifted for structures and 3×3 shifted for energies, which are extrapolated from a Gaussian smearing of 0.2 eV. Each energy had a search for lower electronic states. rev-vdW-DF2's also tested for a magnet, and the other methods have spin only where it found one. In a bond or a structure the slab's atoms are marked (s) and the layer's (l), and z is from the slab's highest atom under the layer alone. Atoms count as bonded within 1.22 times the sum of their covalent radii plus 0.1 Å, and hollows of different stacking aren't told apart. Wavenumbers are with the slab held still, so by the reduced mass the stretch of a bond to one of its atoms is too low, by up to about half where that atom is much the lighter. The layer is held still too, so the stretch of a heavy atom's bond to one of its light atoms can be several times too low. The layer's copies are spectators, and whatever the equation names is added to them. Every structure has that same count, which stay whole on the slab but are arranged anew, and its energy is taken against the layer alone, as its own search arranged it, which needn't be the lowest way. What is added can squeeze the spectators into the rest of a small cell, which can cost more than on a wide face at this coverage. Only a metal atom that is added, bare or in a complex, may bond to spectators, and not if one of its ligands is their like. Any other bond to one counts as another species, and so as another step. Whether such a layer would form, or last at a process's temperature, isn't tested here. Each reactant and product is at its lowest found, in a cell of its own with the whole layer. But Ir(MeCp)(cod)* was sought by landing the free molecule, so a lower form may lie behind a barrier. A path may pass through such a form, and the values still count from the given one.", "the_layer_alone_in_rev-vdW-DF2": {"copies_by_their_bonds": {"C to 1 Ir (×5)": 1}}, "search": "The learned potential PET-MAD began 18 scans and 40 guesses with the bonds half made, tried tops in 112 further arrangements of the spectators, and refined the lowest. DFT tried 3 of its lowest paths, and a lower one may exist. Moves between sites, of the spectators too, are taken to be faster than the step.", "known_errors": ["Against 15 barriers of small molecules on Ru, Rh, Ir and NiAl, derived from measurements (three are those of functionals that match molecular beams, one of them RPBE), the mean absolute error was 0.41 eV (46% of the mean size) in rev-vdW-DF2, 0.50 (55%) in r²SCAN+rVV10, 0.35 (39%) in optB88-vdW and 0.16 (18%) in RPBE. On average rev-vdW-DF2 put the 7 from the gas 0.56 eV (77%) too low, the 5 splittings on the surface 0.29 eV (31%) too low and the 3 recombinations 0.28 eV (22%) too high. In rev-vdW-DF2, 29 differences between them of over 0.2 eV (0.87 on average) were 58% off, and 86% had the right sign. So rev-vdW-DF2 missed our pass mark (0.2 eV and 25%, with differences under 50% off and 85% right in sign). RPBE met it. Trends between faces are barely tested. No measured case had a halogen, a precursor or a large ligand, or was on Mo or a silicide.", "In all 26 whole reactions that were checked against tabulated enthalpies (of metal halides, carbonyls and RuO₄), all four methods put the way from the gaseous precursor to the film too far uphill, by a mean 1.6 to 1.9 eV a molecule (47% to 57% of the mean size). Their spread doesn't show this error, and how it's shared among the steps is unknown.", "That check is of clean faces. Among spectators only two values were checked, water's binding among O on Ru and CO's barrier to burning among O on Rh (with 0.44 of a layer, against the measured 0.5), and the mean absolute error was 0.18 eV (20% of the mean size) in rev-vdW-DF2, 0.33 (37%) in r²SCAN+rVV10, 0.18 (21%) in optB88-vdW and 0.27 (30%) in RPBE. These are too few for a pass.", "A lower arrangement may exist. A fragment that is no step's reactant has seldom had such a start.", "Of 161 random states and tops on covered faces, a search twice as long from another seed found one lower by over 0.1 eV for 29 (18%), by 1.12 eV at most, and only a higher one for 25. It found one for 1 of the 2 that had none.", "In 14 random cases with no spin in the narrower cells, VASP's r²SCAN+rVV10 gave the saddles' heights over their two ends within 0.008 eV of this program's on average (1.0% of their mean size), and 0.04 eV at worst."], "outcome": "The top is a saddle that was converged on DFT's forces, with a negative curvature along its mode. DFT relaxations from its two sides gave the structures before and after it. Those could stop at 0.05 eV/Å, so either may be a shelf and no true minimum.", "top_above_the_reactants_eV": {"covered": {"rev-vdW-DF2": 0.73, "r²SCAN+rVV10": 0.67, "optB88-vdW": 0.91, "RPBE": 0.83, "range": "0.24 eV, 31% of their mean size (0.24 eV without RPBE)"}, "clean": {"rev-vdW-DF2": 0.61, "r²SCAN+rVV10": 0.57, "optB88-vdW": 0.7, "RPBE": 0.61}}, "top_above_the_free_molecule_eV": {"covered": {"rev-vdW-DF2": -0.43, "r²SCAN+rVV10": -0.78, "optB88-vdW": -0.45, "RPBE": 1.34, "range": "2.12 eV, 283% of their mean size (0.35 eV without RPBE)", "signs": "differ, but only by RPBE's"}, "clean": {"rev-vdW-DF2": -0.69, "r²SCAN+rVV10": -1.07, "optB88-vdW": -0.67, "RPBE": 1.05}}, "rise_of_the_top_from_the_clean_face_eV": {"rev-vdW-DF2": 0.26, "r²SCAN+rVV10": 0.29, "optB88-vdW": 0.22, "RPBE": 0.29, "range": "0.07 eV, 26% of their mean size (0.07 eV without RPBE)", "signs": "agree"}, "rates": {"about": "By transition-state theory, at kT/h over the highest in free energy of the top and the two sides, with no tunnelling, diffusion or count of equivalent paths. Where two fragments meet, a constant is per site, and is to be multiplied by both coverages. The adsorbate's atoms vibrate harmonically on a rigid slab, with imaginary modes and those under 50 cm⁻¹ raised to that, which understates the entropy of what is loosely bound. They leave out the layer's own vibrations and the entropy of its arrangements. The products apart have no energy here, so no rise to them is counted.", "°C": [200, 300, 400], "forward": {"rev-vdW-DF2_zero_point_change_to_the_top_eV": -0.09, "rev-vdW-DF2_prefactor_over_the_top_at_300_°C_per_s": "2.0e+12", "log10_rate_constant_per_s": {"rev-vdW-DF2": [5.4, 6.7, 7.6], "r²SCAN+rVV10": [6.0, 7.2, 8.0], "optB88-vdW": [3.5, 5.1, 6.2], "RPBE": [4.3, 5.8, 6.8], "range": [2.5, 2.1, 1.8], "range_without_RPBE": [2.5, 2.1, 1.8]}}, "from_the_gas": {"about": "Of an ideal gas that is trapped at every collision, and then either leaves or takes this step, on 15 sites a nm². It assumes a free way to where the path begins, which may be a ready hole in the layer, so the real chance may be orders of magnitude lower.", "collisions_per_site_and_s_at_10_Pa": [4100.0, 3800.0, 3500.0], "log10_chance_per_collision_if_the_way_in_is_free": {"rev-vdW-DF2": [-0.3, -1.0, -1.5], "r²SCAN+rVV10": [0.0, 0.0, 0.0], "optB88-vdW": [-0.2, -0.8, -1.3], "RPBE": [-18.9, -16.5, -14.7], "range": [18.9, 16.5, 14.7], "range_without_RPBE": [0.3, 1.0, 1.5]}}}, "in_rev-vdW-DF2": {"apart": {"Ir(MeCp)(cod)*": "no bond to the slab"}, "along_the_path": {"before": {"eV_against_the_top_on_the_structures_mesh": -0.48, "parting_C2–H3_Å": 1.11, "bonded": "C to 1 Ir"}, "top": {"eV_against_the_top_on_the_structures_mesh": 0.0, "parting_C2–H3_Å": 1.43, "bonded": "C to 1 Ir (×2); H to 1 Ir"}, "after": {"eV_against_the_top_on_the_structures_mesh": -0.71, "parting_C2–H3_Å": 2.45, "bonded": "C to 1 Ir (×2); H to 3 Ir"}}, "at_the_top": {"bonds_to_the_slab_Å": {"C2–Ir(s)": [2.34], "H3–Ir(s)": [1.69], "C7–Ir(s)": [2.31]}, "own_bonds_Å": {"Ir1–C6": 2.26, "C2–C6": 1.47, "Ir1–C7": 2.37, "C6–C7": 1.48, "Ir1–C9": 2.21, "C7–C9": 1.47, "Ir1–C11": 2.29, "C9–C11": 1.43, "Ir1–C13": 2.32, "C6–C13": 1.43, "C11–C13": 1.43, "Ir1–C15": 2.13, "Ir1–C17": 2.13, "C15–C17": 1.44, "C17–C19": 1.53, "C19–C22": 1.54, "Ir1–C25": 2.12, "C22–C25": 1.52, "Ir1–C27": 2.14, "C25–C27": 1.44, "C27–C29": 1.52, "C15–C32": 1.51, "C29–C32": 1.54}, "bader_charge_e": 0.26, "bader_charges_e": {"Ir1": 0.52, "C2": -0.1, "C6": -0.08, "C7": -0.14, "C9": -0.12, "C11": -0.06, "C13": -0.08, "C15": -0.07, "C17": -0.09, "C19": 0.05, "C22": 0.06, "C25": -0.09, "C27": -0.08, "C29": 0.05, "C32": 0.06}, "work_function_eV": {"the_layer_alone": 4.93, "with_it": 3.87}, "wavenumbers_cm-1": "807i 18 31 41 50 58 69 105 121 164 169 177 252 255 279 300 314 318 334 387 392 402 458 481 496 505 538 587 600 660 680 691 725 774 778 798 800 810 820 824 841 863 879 884 887 891 959 964 977 987 990 991 1008 1029 1041 1060 1072 1104 1140 1156 1166 1178 1193 1214 1217 1221 1281 1284 1291 1310 1312 1340 1344 1345 1371 1393 1403 1419 1430 1434 1436 1442 1467 1811 2898 2900 2941 2945 2952 2957 2959 2981 2988 2999 3002 3007 3017 3022 3040 3117 3130 3145", "to_the_nearest_spectators_Å": ["H5–H(l) 2.43"], "structure_Å": "Ir1 0.00 0.00 4.49; C2 2.41 0.38 2.24; H3 3.15 -0.36 1.27; H4 3.19 -0.03 2.90; H5 2.45 1.47 2.30; C6 1.09 -0.20 2.53; C7 -0.21 0.41 2.17; H8 -0.36 1.49 2.21; C9 -1.22 -0.51 2.72; H10 -2.29 -0.34 2.67; C11 -0.57 -1.72 3.10; H12 -1.07 -2.64 3.41; C13 0.84 -1.54 2.97; H14 1.60 -2.28 3.19; C15 -1.37 -0.33 6.09; H16 -2.21 -0.94 5.73; C17 -1.38 1.06 5.71; H18 -2.23 1.38 5.09; C19 -0.76 2.16 6.58; H20 -0.80 1.86 7.64; H21 -1.37 3.07 6.49; C22 0.69 2.46 6.14; H23 1.28 2.86 6.99; H24 0.67 3.25 5.38; C25 1.37 1.25 5.53; H26 2.22 1.50 4.89; C27 1.38 -0.05 6.13; H28 2.22 -0.70 5.87; C29 0.74 -0.35 7.48; H30 1.35 -1.10 8.01; H31 0.77 0.56 8.11; C32 -0.70 -0.87 7.33; H33 -1.30 -0.64 8.23; H34 -0.67 -1.97 7.24; Ir(s) 2.52 0.40 -0.10; Ir(s) -0.25 0.38 -0.14; H(l) 3.14 3.74 2.79"}}, "notes": ["Ir(MeCp)(cod)* is bound differently on the clean face (C to 1 Ir), so the two faces' values are of unlike states.", "In RPBE the reactant lies above the free molecule at this structure, so barriers and rates from that state mean little there."], "doubts": ["The barrier to getting through the layer from the gas has no estimate here, and may be what limits this step."], "run_times": ["a search for a fragment's layers with the learned potential PET-MAD (241 atoms): 2,875 s on 16 vCPUs (AMD EPYC).", "anneals by molecular dynamics, and relaxations with a learned potential, and not DFT (163 atoms): 93 s on one shared H100.", "relaxations with a learned potential, and not DFT (163 atoms): 2 s on one shared H100.", "rev-vdW-DF2 relaxation of a slab in our DFT code, 5 runs (163 atoms): 213 to 380 s each on 16 vCPUs (AMD EPYC).", "a run of our DFT code that needed more memory, 3 runs (163 to 197 atoms): 250 to 686 s each on 16 vCPUs (AMD EPYC, Intel Xeon).", "rev-vdW-DF2 single point on a slab in our DFT code, with a search for lower electronic states, 2 runs (163 atoms): 730 to 1,062 s each on 32 vCPUs (AMD EPYC, Intel Xeon).", "a search for a fragment's poses with the learned potential PET-MAD (184 atoms): 1,918 s on 16 vCPUs (AMD EPYC).", "a search for a step's saddles with the learned potential PET-MAD, 2 runs (184 to 197 atoms): 2,524 to 2,759 s each on 16 vCPUs (AMD EPYC).", "a search for a fragment's poses among spectators with the learned potential PET-MAD (197 atoms): 756 s on 16 vCPUs (AMD EPYC).", "rev-vdW-DF2 search for a saddle and its ends in our DFT code, with the learned potential PET-MAD choosing the steps (197 atoms): 8,549 s on 16 vCPUs (Intel Xeon).", "r²SCAN+rVV10 single point on a slab in our DFT code, with a search for lower electronic states, 2 runs (163 to 197 atoms): 1,679 to 1,717 s each on 16 vCPUs (Intel Xeon).", "optB88-vdW single point on a slab in our DFT code, with a search for lower electronic states, 2 runs (163 to 197 atoms): 292 to 489 s each on 16 vCPUs (AMD EPYC).", "RPBE single point on a slab in our DFT code, with a search for lower electronic states, 2 runs (163 to 197 atoms): 235 to 289 s each on 16 vCPUs (AMD EPYC).", "rev-vdW-DF2 single point on a slab in our DFT code, with a search for lower electronic states (163 atoms): 191 s on 16 vCPUs (Intel Xeon).", "a run of our DFT code that needed more memory (197 atoms): 1,328 s on 32 vCPUs (Intel Xeon).", "rev-vdW-DF2 single point on a slab in our DFT code, with a search for lower electronic states (197 atoms): 1,043 s on 60 vCPUs (AMD EPYC).", "rev-vdW-DF2 force constants of an adsorbate by finite differences in our DFT code, 6 runs (197 atoms): 2,009 to 5,240 s each on 16 vCPUs (AMD EPYC, Intel Xeon)."]}